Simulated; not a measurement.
{"material": "amorphous Fe₆₅Co₂₄B₁₁", "nominal_atomic_percent": {"B": 11.0, "Co": 24.0, "Fe": 65.0}, "how_its_cells_were_made": "The learned potential PET-OMat-S 1.0 cooled 4 melts of about 100 atoms (starting temperature 2400 to 2700 K) at 67 to 74 K/ps, with its pressure corrected to DFT's, to 45% of their starting temperature, and then to 300 K in a few ps. VASP, in r²SCAN at one k-point, with collinear spin from a ferromagnetic start, then relaxed each glass's atoms and volume at 0 K. So fast a quench leaves more disorder than a real glass has, and the composition may really crystallise or unmix.", "cell": "Number 3 of 4. One cell's values scatter about the glass's.", "atoms_in_the_cell": {"B": 11, "Co": 23, "Fe": 63}, "structure": {"method": "A learned potential's quench, relaxed in r²SCAN by VASP.", "cubic_cell_side_angstrom": 10.239, "positions_angstrom": {"B": [[2.4, 6.12, 2.43], [2.57, 7.27, 3.8], [8.06, 2.08, 7.39], [0.75, 1.35, 9.64], [9.8, 4.84, 7.66], [7.22, 2.99, 10.17], [4.26, 2.63, 8.81], [7.1, 5.89, 8.89], [3.77, 5.99, 8.71], [9.11, 8.9, 7.13], [5.94, 0.23, 7.25]], "Co": [[4.15, 6.19, 4.18], [5.37, 9.89, 5.38], [5.99, 9.32, 8.97], [10.06, 1.82, 7.84], [9.11, 0.39, 6.08], [2.99, 2.85, 2.95], [1.51, 5.59, 8.46], [8.57, 0.36, 2.06], [7.09, 4.88, 0.36], [5.54, 6.92, 8.01], [4.35, 0.69, 9.62], [7.92, 9.51, 4.37], [9.59, 4.43, 3.13], [2.09, 10.06, 9.02], [8.21, 3.78, 8.53], [9.62, 8.33, 2.91], [8.63, 1.97, 4.02], [1.75, 6.66, 5.77], [9.33, 4.03, 0.69], [9.17, 5.91, 9.39], [2.09, 0.68, 2.9], [2.96, 0.2, 5.63], [9.33, 8.05, 0.64]], "Fe": [[7.86, 2.9, 1.99], [4.85, 3.91, 4.85], [0.45, 10.1, 0.99], [2.83, 2.72, 5.48], [7.97, 5.78, 6.97], [5.92, 6.07, 5.7], [2.37, 1.97, 7.93], [2.65, 6.34, 0.33], [7.96, 6.76, 4.36], [6.37, 0.47, 3.12], [7.36, 8.33, 2.31], [4.15, 8.09, 9.68], [4.63, 1.9, 6.84], [7.53, 4.25, 4.37], [1.2, 9.26, 6.87], [6.48, 1.21, 0.7], [3.09, 4.15, 9.53], [2.94, 9.61, 0.91], [1.65, 8.12, 2.08], [6.73, 7.32, 0.25], [0.74, 2.9, 4.1], [0.19, 2.16, 1.75], [6.32, 1.95, 8.57], [1.28, 3.94, 6.71], [5.51, 4.49, 8.44], [5.8, 8.03, 4.01], [7.86, 9.63, 0.1], [4.4, 1.44, 4.27], [4.97, 5.72, 0.18], [0.39, 6.09, 1.03], [6.17, 5.7, 2.8], [6.89, 1.46, 5.62], [4.0, 4.73, 2.14], [9.96, 9.76, 8.86], [6.88, 8.45, 6.46], [5.06, 3.11, 0.45], [5.41, 9.3, 1.24], [0.63, 3.52, 9.31], [10.21, 0.25, 3.75], [2.48, 2.02, 0.39], [8.86, 1.67, 9.96], [0.54, 6.46, 3.53], [4.26, 7.33, 1.99], [4.3, 1.15, 1.84], [0.95, 1.35, 5.8], [3.8, 9.33, 3.37], [2.25, 4.81, 4.25], [4.03, 9.63, 7.52], [9.1, 3.22, 6.04], [10.21, 7.12, 7.5], [1.12, 7.96, 9.66], [2.73, 7.56, 7.85], [3.61, 5.15, 6.71], [5.73, 2.94, 2.89], [8.41, 6.07, 1.93], [6.63, 3.64, 6.57], [1.59, 4.21, 1.66], [7.85, 0.12, 7.96], [3.84, 7.97, 5.7], [9.7, 8.09, 5.33], [8.08, 7.85, 8.57], [1.58, 8.89, 4.44], [9.92, 5.42, 5.5]]}}, "density": {"method": "The volume that VASP's r²SCAN gave after the learned potential's quench.", "known_error": "Against 31 measured amorphous metals it was 3% high on average, and its root-mean-square error in a change was 9%.", "g_per_cm3": 7.72}}